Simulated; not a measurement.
{"formula": "Ni5GaSi", "space_group": "P4/mmm", "property": "Bader charges", "method": {"name": "r²SCAN, with Bader's analysis of the density", "program": "our DFT code", "known_error": "In our tests on over 100 crystals, our DFT code's and VASP's mean charges of an element differed by 0.01 e in the median, and by about 0.3 e at most, in perchlorates, where our DFT code's match a calculation with all the electrons."}, "notes": ["Sites are numbered by element in the order of the structure's list, and are given only where an element's atoms differ by 0.05 e or more.", "A Bader charge is not an oxidation state: in a salt it's usually smaller, and in an alloy it also counts how the atoms share the space.", "Our own script averages the atoms' charges, and gives any maximum of the density on a bond between two like atoms of a non-metal or metalloid to those atoms.", "Electrons between the atoms, as in an electride, count as an atom's unless the density has a maximum there."], "caution": "The crystal's structure or ground state is in some doubt; see the notes after the results.", "values": {"mean_charges_e": {"Ni": -0.21, "Ga": 0.43, "Si": 0.63}, "charges_of_unlike_sites_e": {"Ni1": -0.1, "Ni2": -0.24}, "mean_basin_volumes_Å3": {"Ni": 11.8, "Ga": 11.3, "Si": 10.4}}, "structure": {"cell": {"a": 3.627, "c": 6.127}, "sites": [["Ni", "1a", 0, 0, 0], ["Ni", "4i", 0, 0.5, 0.28], ["Ga", "1c", 0.5, 0.5, 0], ["Si", "1b", 0, 0, 0.5]], "relaxed_in": "r²SCAN", "starting_structure": "a calculated one from the Alexandria database"}, "ground_state": {"method": "r²SCAN", "program": "our DFT code", "energy_above_hull_meV_per_atom": 72, "magnetic_order": "ferromagnetic", "kind_of_order_is_decided_in_this_method": false}, "notes_on_the_results": {"notes": ["The remaining notes are on the crystal's structure and ground state.", "The magnetic order is undecided, since the lowest states are too close to rank with confidence. DFT often gives a metal weak moments that the real one lacks, so this one's may not be real."]}, "run_times": {"this_property": ["Our DFT code, r²SCAN single point with Bader charges (7 atoms, 1,152 k-points, spin-polarised): 2.7 min on 4 vCPUs (Intel Xeon)."]}}